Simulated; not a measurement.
{"formula": "BaCl2", "space_group": "P-62m", "property": "phonon spectrum", "method": {"name": "harmonic phonons by finite displacements in r²SCAN+rVV10", "program": "Our DFT code for the forces and phonopy 4.13 for the interpolation, with our own scripts for the force constants and sums", "known_error": "In our tests of r²SCAN on insulators without moments, the highest optical frequency at Γ, without any longitudinal shift, was typically 1.3% from the measured one (91 crystals) and the entropy at 298 K 1.2% (62), with nine in ten within about 6 and 4%, but one soft polar mode was 30% too low."}, "notes": ["The force constants are from frozen waves at 6 distinct wavevectors, on a superlattice that is at least 16 Å across.", "The LO–TO splitting is from Born charges and ε∞ found by perturbation theory in our DFT code with r²SCAN.", "The optical frequencies at Γ are without the shift of the longitudinal modes.", "The sums over the modes are given whether or not the crystal survives to each temperature, and leave out anharmonicity and thermal expansion.", "An instability between the calculated wavevectors could be missed, as could a weak one to a uniform strain.", "The Debye temperature is that of a Debye spectrum with the same mean frequency, and can lie far from the usual one, which rests on the sound waves.", "The dispersion's lines are in the reciprocal axes of the conventional cell, and run from Γ up to the wave that doubles the primitive cell. A point with * is interpolated, which is least sure for the lowest branches, and can make a real mode imaginary. At ζ = 0 the longitudinal modes have their shift for that direction.", "The remaining notes are on the crystal's structure and ground state.", "The gap of a halide in r²SCAN+rVV10 is typically 25 to 35% too narrow, by our tests."], "structure": {"cell": {"a": 8.052, "c": 4.613}, "sites": [["Ba", "1a", 0, 0, 0], ["Ba", "2d", "1/3", "2/3", 0.5], ["Cl", "3f", 0.4109, 0, 0], ["Cl", "3g", 0.7439, 0, 0.5]], "relaxed_in": "r²SCAN+rVV10", "starting_structure": "a calculated one from the Materials Project"}, "values": {"has_imaginary_modes": false, "highest_frequency_cm-1": 236, "optical_frequencies_at_gamma_cm-1": [47, 54, 91, 91, 96, 96, 108, 108, 112, 123, 124, 124, 127, 135, 135, 156, 156, 181, 183, 183, 183, 195, 195, 227], "highest_longitudinal_frequency_at_gamma_cm-1": 231, "frequencies_at_zone_boundary_cm-1": {"M": [39, 41, 50, 50, 55, 56, 79, 85, 96, 112, 114, 116, 117, 118, 124, 131, 145, 159, 160, 165, 173, 177, 185, 194, 207, 214, 236], "L": [45, 51, 53, 64, 69, 78, 80, 92, 97, 104, 106, 110, 115, 115, 122, 124, 133, 141, 169, 169, 176, 178, 190, 192, 198, 205, 217], "A": [49, 49, 57, 57, 69, 81, 81, 97, 97, 98, 115, 115, 116, 117, 120, 120, 135, 152, 166, 176, 176, 178, 180, 180, 201, 201, 223]}, "dispersion_cm-1": {"(ζ, 0, 0)": {"ζ = 0": [0, 0, 0, 47, 54, 91, 93, 96, 101, 108, 112, 116, 123, 124, 124, 127, 135, 156, 156, 160, 181, 183, 183, 190, 195, 227, 231], "ζ = 1/4*": [25, 25, 46, 46, 54, 70, 76, 93, 104, 112, 114, 117, 117, 121, 124, 130, 139, 158, 159, 160, 178, 179, 185, 192, 200, 221, 234], "ζ = 1/2": [39, 41, 50, 50, 55, 56, 79, 85, 96, 112, 114, 116, 117, 118, 124, 131, 145, 159, 160, 165, 173, 177, 185, 194, 207, 214, 236]}, "(ζ, ζ, 0)": {"ζ = 0": [0, 0, 0, 47, 54, 91, 93, 96, 101, 108, 112, 116, 123, 124, 124, 127, 135, 156, 156, 160, 181, 183, 183, 190, 195, 227, 231], "ζ = 1/3*": [38, 42, 42, 49, 49, 55, 90, 97, 97, 100, 114, 114, 114, 114, 124, 141, 141, 158, 163, 163, 173, 176, 189, 189, 211, 211, 236], "ζ = 1/2": [39, 41, 50, 50, 55, 56, 79, 85, 96, 112, 114, 116, 117, 118, 124, 131, 145, 159, 160, 165, 173, 177, 185, 194, 207, 214, 236]}, "(0, 0, ζ)": {"ζ = 0": [0, 0, 0, 47, 64, 91, 91, 96, 96, 108, 108, 112, 124, 124, 127, 135, 135, 156, 156, 168, 183, 183, 183, 195, 195, 211, 227], "ζ = 1/4": [37, 37, 59, 64, 74, 74, 88, 88, 91, 101, 101, 114, 121, 121, 125, 125, 130, 161, 170, 170, 175, 181, 181, 198, 198, 198, 226], "ζ = 1/2": [49, 49, 57, 57, 69, 81, 81, 97, 97, 98, 115, 115, 116, 117, 120, 120, 135, 152, 166, 176, 176, 178, 180, 180, 201, 201, 223]}}, "density_of_states": {"bin_width_cm-1": 20, "percent_of_modes": [0, 2, 12, 9, 10, 18, 13, 3, 12, 11, 7, 3]}, "mean_frequency_cm-1": 126, "mean_frequency_by_element_cm-1": {"Ba": 86, "Cl": 146}, "debye_temperature_of_the_mean_frequency_K": 241, "widest_gap_cm-1": 0, "zero_point_energy_meV_per_atom": 23.4, "vibrational_free_energy_meV_per_atom": {"50 K": 22, "100 K": 16, "200 K": -9, "298 K": -45, "600 K": -202, "1000 K": -470}, "vibrational_entropy_J_per_K_mol_atoms": {"50 K": 6.1, "100 K": 16.4, "200 K": 31.1, "298 K": 40.6, "600 K": 57.7, "1000 K": 70.3}, "isochoric_heat_capacity_J_per_K_mol_atoms": {"50 K": 10.6, "100 K": 18.8, "200 K": 23.1, "298 K": 24.1, "600 K": 24.7, "1000 K": 24.9}, "isochoric_specific_heat_at_298_K_J_per_g_K": 0.347, "mean_on_site_force_constant_N_per_m": {"Ba": 74, "Cl": 49}, "rms_displacement_along_one_axis_at_298_K_Å": {"Ba": 0.118, "Cl": 0.131}, "rms_displacement_along_one_axis_at_0_K_Å": {"Ba": 0.042, "Cl": 0.062}, "rms_displacement_by_axis_at_298_K_Å": {"Ba": {"c": 0.12, "perpendicular to c": 0.117}, "Cl": {"c": 0.132, "perpendicular to c": 0.131}}}, "measured": ["Measured on BaCl2 (Pnma): heat capacity 75.1 J/(mol K) (298.15 K).", "Measured on BaCl2 (Pnma): heat capacity 75.14 J/(mol K).", "Measured on BaCl2 (Pnma): standard entropy 123.7 J/(mol K) (298.15 K, evaluated compilation).", "Measured on BaCl2 (Pnma): standard entropy 130 J/(mol K) (298.15 K)."], "ground_state": {"method": "r²SCAN+rVV10", "program": "our DFT code", "energy_above_hull_meV_per_atom": 0, "magnetic_order": "none"}, "repeats": [{"of": "harmonic phonons", "report": ["VASP repeated the harmonic phonons with r²SCAN+rVV10, on our DFT code's structure, at all its wavevectors. The Born charges and ε∞ are our DFT code's.", "Stability of the harmonic phonons in r²SCAN+rVV10: no mode is imaginary at the wavevectors that were calculated, and the interpolation finds none between them, though it can miss a weak instability to a uniform strain.", "At Γ the optical modes are at 47, 54, 91 (×2), 96 (×2), 108 (×2), 113, 123, 124 (×2), 127, 135 (×2), 156 (×2), 181, 183, 183 (×2), 196 (×2) and 228 cm⁻¹. That is without the field of a longitudinal wave, with which the highest is 232 cm⁻¹. The whole spectrum's top is 236 cm⁻¹.", "On the zone's boundary, where a wave doubles the cell, the lowest mode at each point is 40 cm⁻¹ at M, 45 cm⁻¹ at L and 49 cm⁻¹ at A. The softest has 94% of its kinetic energy on Ba, and moves the atoms mostly along c. Ba moves furthest.", "The spectrum has no gap wider than 6 cm⁻¹.", "The mean frequency is 126 cm⁻¹. By element it is 86 for Ba and 146 for Cl. At 298 K the root-mean-square displacement along one axis, averaged over all directions, is 0.118 Å for Ba and 0.131 Å for Cl.", "The zero-point energy is 23.4 meV per atom, and the vibrational free energy, with it, is −45 meV per atom at 298 K, −202 at 600 K and −469 at 1000 K. At 298 K the entropy is 40.5 and the heat capacity at constant volume 24.1 J/(K·mol of atoms), which is 96% of 3R. These leave out anharmonicity and thermal expansion.", "For this check both codes moved the atoms by about 0.025 Å, and not the first run's 0.003, so our test by energy that the electrons kept their state is looser. VASP's energy at rest isn't tested, since the codes' energies can't be compared.", "VASP repeated the forces on our DFT code's structure."], "run_times": {"this_calculation": ["Our DFT code, r²SCAN+rVV10 single point, 39 runs: from 6 s (9 atoms, 96 k-points) to 41 s (36 atoms, 24 k-points) on 16 vCPUs, summing to 9.9 min.", "phonopy, phonon spectrum and thermal properties from given force constants (9 atoms): 2 s on 4 vCPUs (Intel Xeon)."]}}], "notes_on_the_results": {"notes": ["The zone's boundary is listed only where a wave doubles the cell. The softest mode there has 94% of its kinetic energy on Ba, and moves the atoms mostly along c. Ba moves furthest.", "The spectrum has no gap wider than 6 cm⁻¹."]}, "run_times": {"this_property": ["Our DFT code, r²SCAN+rVV10 single point (9 atoms, 96 k-points): 27 s on 4 vCPUs (Intel Xeon).", "Our DFT code, r²SCAN+rVV10 single point, 39 runs: from 6 s (9 atoms, 96 k-points) to 36 s (36 atoms, 24 k-points) on 16 vCPUs, summing to 9.3 min.", "Our DFT code, r²SCAN DFPT permittivity and Born charges with their ground state (9 atoms, 45 k-points, further k-points of its own for the field's response): 41 s on 4 vCPUs (Intel Xeon).", "phonopy, phonon spectrum and thermal properties from given force constants (9 atoms): 2 s on 4 vCPUs (Intel Xeon).", "phonopy, phonon density of states from given force constants (9 atoms): 2 s on 4 vCPUs (Intel Xeon).", "phonopy, phonon dispersion from given force constants (9 atoms): 2 s on 4 vCPUs (Intel Xeon).", "Together these used 2.6 vCPU-hours."]}}